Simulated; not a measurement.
{"formula": "Bi7O5F11", "space_group": "C2", "property": "the band gap in LAK, TASK, mTASK or HLE17, semilocal stand-ins for a hybrid", "method": {"name": "a meta-GGA made for gaps, starting from the crystal as relaxed in r²SCAN", "program": "VASP 6.6.1", "settings": {"functional": "LAK"}, "run_in": "LAK", "in_general": "Each meta-GGA is self-consistent on the ground state's structure and magnetic order, without spin–orbit coupling. Against measured gaps, our mean signed errors for s–p semiconductors and for insulators over 4.5 eV were: TASK +0.1 and −0.5 eV, mTASK +0.4 and +0.5, LAK −0.2 and −2.4, HLE17 −0.3 and −1.7, and r²SCAN −0.6 and −2.5. All were low for oxides with empty d shells, and TASK averaged −0.7 in oxides and fluorides. VASP gives the levels, and our own scripts find the band edges. Any check in GPAW calls Libxc through a wrapper of our own for LAK and HLE17, and makes some of its PAW files afresh."}, "values": {"band_gap_in_LAK_in_eV": 4.64, "excess_of_the_least_direct_gap_over_the_band_gap_in_LAK_in_eV": 0.02}, "structure": {"cell": {"a": 13.547, "b": 5.536, "c": 9.178, "beta": 95.73}, "sites": [["Bi", "2a", 0, 0, 0], ["Bi", "4c", 0.0693, 0.6078, 0.7119], ["Bi", "4c", 0.1251, 0.0232, 0.4206], ["Bi", "4c", 0.193, 0.5953, 0.1392], ["O", "2b", 0, 0.8096, 0.5], ["O", "4c", 0.0573, 0.8233, 0.2257], ["O", "4c", 0.107, 0.7295, 0.9499], ["F", "2b", 0, 0.3037, 0.5], ["F", "4c", 0.0578, 0.3321, 0.2169], ["F", "4c", 0.1418, 0.972, 0.6918], ["F", "4c", 0.179, 0.2434, 0.981], ["F", "4c", 0.1894, 0.6587, 0.4643], ["F", "4c", 0.2439, 0.9671, 0.2419]], "relaxed_in": "r²SCAN", "starting_structure": "a measured one from the Crystallography Open Database"}, "notes_on_the_results": {"notes": ["Band gap in LAK, by VASP, on the structure that r²SCAN gave: 4.64 eV, indirect, from a point near k = (0, 0.36, 0.5) to the zone-boundary point k = (1, 0, 0). The least direct gap is 4.66 eV, at the zone-boundary point k = (1, 0, 0). Here k is in the reciprocal axes of the conventional cell.", "Band gap in r²SCAN itself, by our DFT code in the ground state: 4.53 eV, indirect, from a point near k = (0, 0.35, 0.5) to the zone-boundary point k = (1, 0, 0)."]}, "run_times": {"this_calculation": ["VASP, LAK ground state and band-edge search (23 atoms, 30 k-points): 23 min on 16 vCPUs (AMD EPYC)."]}}